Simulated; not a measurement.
{"formula": "Na2NiAlF7", "space_group": "Imma", "property": "phonon spectrum", "method": {"name": "harmonic phonons by finite displacements in r²SCAN+U", "program": "Our DFT code for the forces and phonopy 4.13 for the interpolation, with our own scripts for the force constants and sums", "known_error": "In our tests of r²SCAN, 11 of 136 crystals with a measured structure had an imaginary mode, and in 7 crystals whose lowest mode was at 20i to 73i cm⁻¹, VASP's lay within 9 cm⁻¹ of it."}, "notes": ["The force constants are from frozen waves at 5 distinct wavevectors, on a superlattice that is at least 14 Å across.", "The LO–TO splitting is from Born charges and ε∞ found by perturbation theory in our DFT code with PBEsol+U, on the crystal as relaxed in PBEsol+U, with a U of 6.2 eV on Ni, so the longitudinal modes and the highest frequency are less sure than the rest.", "The optical frequencies at Γ are without the shift of the longitudinal modes.", "The zone's boundary is listed only where a wave doubles the cell.", "The dispersion's lines are in the reciprocal axes of the conventional cell, and run from Γ up to the wave that doubles the primitive cell. A point with * is interpolated, which is least sure for the lowest branches, and can make a real mode imaginary. At ζ = 0 the longitudinal modes have their shift for that direction.", "A negative frequency is an imaginary one.", "Wavevectors q are in the reciprocal axes of the conventional cell. After ≡ comes the shortest equivalent one.", "The remaining notes are on the crystal's structure and ground state.", "In our tests on five chlorides and bromides, the gap in r²SCAN with a U was up to 1.5 eV too narrow. We have tested no fluoride, whose gap may be several eV too narrow.", "r²SCAN+U can choose the wrong magnetic order, or give one to a crystal that really has none."], "caution": "Some of these results are doubtful; see the notes after them.", "values": {"has_imaginary_modes": null, "highest_frequency_cm-1": 713, "optical_frequencies_at_gamma_cm-1": [9, 25, 56, 62, 97, 102, 107, 117, 122, 130, 133, 136, 136, 138, 148, 152, 153, 156, 157, 165, 184, 185, 188, 190, 192, 206, 208, 223, 240, 250, 256, 266, 267, 275, 290, 294, 315, 317, 330, 332, 343, 343, 364, 383, 389, 412, 414, 433, 441, 457, 465, 478, 493, 503, 547, 551, 569, 598, 615, 621, 623, 639, 644], "highest_longitudinal_frequency_at_gamma_cm-1": 709, "frequencies_at_zone_boundary_cm-1": {"q = (0, 0, 1) ≡ (0, 1, 0)": [-10, 22, 59, 64, 76, 77, 103, 108, 111, 112, 112, 112, 119, 134, 137, 138, 140, 141, 142, 160, 162, 169, 171, 171, 175, 177, 192, 228, 236, 236, 241, 253, 258, 261, 270, 277, 284, 287, 311, 321, 321, 322, 327, 332, 346, 354, 372, 396, 409, 422, 440, 445, 449, 452, 460, 483, 492, 517, 534, 576, 602, 621, 624, 627, 695, 713], "q = (1/2, 0, 1/2)": [17, 34, 50, 54, 58, 80, 85, 93, 94, 102, 117, 123, 128, 129, 132, 148, 149, 150, 150, 151, 155, 167, 169, 172, 184, 196, 204, 216, 225, 234, 234, 249, 250, 256, 269, 277, 287, 305, 306, 311, 315, 324, 327, 339, 341, 356, 363, 378, 415, 415, 424, 436, 470, 471, 480, 480, 488, 550, 553, 578, 606, 611, 627, 637, 638, 710], "q = (1/2, 1/2, 0)": [27, 27, 65, 65, 81, 81, 87, 87, 99, 99, 116, 116, 125, 125, 138, 138, 144, 144, 153, 153, 158, 158, 177, 177, 181, 181, 194, 194, 224, 224, 247, 247, 254, 254, 275, 275, 306, 306, 309, 309, 313, 313, 332, 332, 355, 355, 369, 369, 415, 415, 438, 438, 468, 468, 495, 495, 506, 506, 551, 551, 616, 616, 629, 629, 683, 683], "q = (0, 1/2, 1/2)": [31, 37, 68, 69, 73, 74, 81, 92, 102, 105, 108, 111, 118, 119, 120, 131, 140, 149, 155, 156, 161, 171, 176, 186, 188, 200, 211, 213, 214, 233, 234, 246, 258, 260, 265, 267, 281, 281, 310, 314, 322, 324, 325, 338, 346, 359, 367, 398, 417, 422, 423, 430, 453, 466, 467, 497, 508, 519, 566, 570, 609, 620, 634, 642, 668, 677]}, "dispersion_cm-1": {"(ζ, 0, 0)": {"ζ = 0": [0, 0, 0, 9, 29, 56, 62, 97, 102, 107, 120, 122, 130, 133, 136, 138, 148, 152, 152, 153, 157, 159, 165, 184, 185, 188, 192, 206, 208, 223, 225, 240, 254, 256, 267, 275, 281, 290, 294, 315, 317, 330, 332, 343, 343, 364, 383, 389, 412, 414, 433, 441, 457, 465, 486, 503, 530, 547, 551, 569, 598, 615, 621, 623, 639, 709], "ζ = 1/2*": [29, 43, 45, 49, 64, 64, 83, 95, 102, 107, 114, 121, 122, 125, 133, 139, 144, 150, 153, 162, 163, 164, 173, 175, 177, 190, 201, 202, 216, 221, 224, 255, 259, 261, 267, 274, 303, 304, 305, 314, 315, 322, 329, 335, 353, 358, 368, 370, 408, 422, 423, 445, 468, 482, 487, 488, 500, 522, 542, 560, 608, 611, 624, 636, 667, 704], "ζ = 1": [-10, 22, 59, 64, 76, 77, 103, 108, 111, 112, 112, 112, 119, 134, 137, 138, 140, 141, 142, 160, 162, 169, 171, 171, 175, 177, 192, 228, 236, 236, 241, 253, 258, 261, 270, 277, 284, 287, 311, 321, 321, 322, 327, 332, 346, 354, 372, 396, 409, 422, 440, 445, 449, 452, 460, 483, 492, 517, 534, 576, 602, 621, 624, 627, 695, 713]}, "(0, ζ, 0)": {"ζ = 0": [0, 0, 0, 9, 25, 56, 89, 97, 102, 107, 117, 130, 133, 136, 136, 138, 145, 148, 152, 153, 156, 157, 165, 184, 188, 190, 192, 197, 208, 214, 223, 240, 250, 256, 266, 271, 275, 290, 294, 315, 330, 332, 343, 343, 357, 364, 387, 389, 412, 414, 433, 443, 457, 465, 478, 493, 503, 547, 552, 569, 598, 621, 623, 639, 644, 705], "ζ = 1/2*": [21, 29, 50, 59, 82, 84, 88, 94, 102, 107, 110, 115, 125, 132, 134, 139, 141, 144, 145, 150, 151, 160, 166, 178, 189, 190, 195, 214, 226, 227, 239, 241, 249, 259, 264, 267, 277, 303, 305, 311, 321, 327, 335, 336, 354, 362, 378, 390, 425, 427, 427, 437, 444, 456, 474, 494, 502, 529, 541, 564, 609, 613, 625, 636, 672, 709], "ζ = 1": [-10, 22, 59, 64, 76, 77, 103, 108, 111, 112, 112, 112, 119, 134, 137, 138, 140, 141, 142, 160, 162, 169, 171, 171, 175, 177, 192, 228, 236, 236, 241, 253, 258, 261, 270, 277, 284, 287, 311, 321, 321, 322, 327, 332, 346, 354, 372, 396, 409, 422, 440, 445, 449, 452, 460, 483, 492, 517, 534, 576, 602, 621, 624, 627, 695, 713]}, "(0, 0, ζ)": {"ζ = 0": [0, 0, 0, 25, 41, 56, 62, 97, 102, 117, 122, 130, 133, 136, 136, 137, 147, 148, 152, 153, 156, 164, 165, 184, 185, 190, 192, 192, 206, 208, 223, 240, 250, 256, 266, 267, 279, 290, 294, 317, 325, 330, 332, 343, 343, 366, 383, 409, 412, 414, 433, 441, 462, 465, 478, 493, 503, 551, 569, 595, 598, 615, 623, 639, 644, 669], "ζ = 1/2*": [33, 50, 56, 61, 62, 66, 77, 89, 102, 108, 116, 125, 125, 126, 128, 136, 137, 145, 146, 152, 153, 165, 181, 183, 202, 202, 207, 213, 219, 223, 228, 251, 254, 259, 259, 272, 275, 291, 310, 312, 314, 324, 334, 339, 340, 363, 367, 397, 415, 420, 424, 435, 451, 469, 475, 488, 490, 540, 552, 595, 608, 613, 627, 633, 673, 678], "ζ = 1": [-10, 22, 59, 64, 76, 77, 103, 108, 111, 112, 112, 112, 119, 134, 137, 138, 140, 141, 142, 160, 162, 169, 171, 171, 175, 177, 192, 228, 236, 236, 241, 253, 258, 261, 270, 277, 284, 287, 311, 321, 321, 322, 327, 332, 346, 354, 372, 396, 409, 422, 440, 445, 449, 452, 460, 483, 492, 517, 534, 576, 602, 621, 624, 627, 695, 713]}}, "density_of_states": {"bin_width_cm-1": 40, "percent_of_modes": [3, 6, 10, 12, 9, 7, 8, 7, 7, 4, 6, 4, 4, 3, 1, 6, 1, 2], "percent_imaginary": "<0.1"}, "mean_frequency_cm-1": null, "zero_point_energy_meV_per_atom": null, "vibrational_entropy_J_per_K_mol_atoms": null, "isochoric_heat_capacity_J_per_K_mol_atoms": null}, "structure": {"cell": {"a": 7.029, "b": 10.033, "c": 7.324}, "sites": [["Na", "4a", 0, 0, 0], ["Na", "4c", 0.25, 0.25, 0.25], ["Ni", "4d", 0.25, 0.25, 0.75], ["Al", "4b", 0, 0, 0.5], ["F", "4e", 0, 0.25, 0.8735], ["F", "8h", 0, 0.084, 0.2781], ["F", "16j", 0.187, 0.1124, 0.5651]], "relaxed_in": "r²SCAN+U (U = 2.4 eV on Ni)", "starting_structure": "a calculated one from the Materials Project"}, "ground_state": {"method": "r²SCAN+U", "program": "our DFT code", "energy_above_hull_meV_per_atom": 4, "magnetic_order": "antiferromagnetic"}, "notes_on_the_results": {"notes": ["It isn't settled whether any mode is imaginary. The lowest calculated mode is 10i cm⁻¹ at the zone-boundary point q = (0, 0, 1) ≡ (0, 1, 0). That mode's stiffness is within the calculation's noise of zero. It has 74% of its kinetic energy on F, 14% on Na and 12% on Al.", "The sums over the modes don't count as values, since they need every mode to be real, which is in doubt. With every imaginary mode taken as a real one of the same size, the sums over the zone give a mean frequency of 289 cm⁻¹, a zero-point energy of 53.7 meV per atom, and at 298 K an entropy of 24.9 and a heat capacity of 20.6 J/(K·mol of atoms).", "The forces are those of its calculated antiferromagnetic order at 0 K."]}, "run_times": {"this_property": ["Our DFT code, r²SCAN+U single point, 93 runs (spin-polarised): from 13 s (22 atoms, 4×4×4 k-mesh) to 86 s (44 atoms, 32 k-points) on 16 vCPUs, summing to 55 min.", "Our DFT code, PBEsol+U single point (22 atoms, 48 k-points, spin-polarised): 25 s on 4 vCPUs (AMD EPYC).", "Our DFT code, PBEsol+U single point (22 atoms, 144 k-points, spin-polarised): 12 s on 16 vCPUs (AMD EPYC).", "Our DFT code, PBEsol+U relaxation (22 atoms, 48 k-points, spin-polarised, 6 steps): 14 s on 16 vCPUs (AMD EPYC).", "Our DFT code, PBEsol+U single point with band energies, 2 runs (22 atoms, 144 k-points, spin-polarised): 14 s (bands at 38 k-points) and 23 s (bands at 77 k-points) on 16 vCPUs (AMD EPYC).", "Our DFT code, PBEsol+U DFPT permittivity and Born charges with their ground state (22 atoms, 45 k-points, further k-points of its own for the field's response, spin-polarised): 41 s on 16 vCPUs (AMD EPYC).", "phonopy, phonon spectrum and thermal properties from given force constants (22 atoms): 24 s on 4 vCPUs (Intel Xeon).", "phonopy, phonon density of states from given force constants (22 atoms): 8 s on 4 vCPUs (Intel Xeon).", "phonopy, phonon dispersion from given force constants (22 atoms): 2 s on 4 vCPUs (Intel Xeon).", "Together these used 15 vCPU-hours."]}}